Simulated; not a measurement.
{"formula": "Ba7In2SbN2", "space_group": "Cmmm", "property": "Bader charges", "method": {"name": "r²SCAN+rVV10, with Bader's analysis of the density", "program": "our DFT code", "known_error": "In our tests on over 100 crystals, our DFT code's and VASP's mean charges of an element differed by 0.01 e in the median, and by about 0.3 e at most, in perchlorates, where our DFT code's match a calculation with all the electrons."}, "notes": ["Sites are numbered by element in the order of the structure's list, and are given only where an element's atoms differ by 0.05 e or more.", "A Bader charge is not an oxidation state: in a salt it's usually smaller, and in an alloy it also counts how the atoms share the space.", "Our own script averages the atoms' charges, and gives any maximum of the density on a bond between two like atoms of a non-metal or metalloid to those atoms.", "Electrons between the atoms, as in an electride, count as an atom's unless the density has a maximum there.", "The values leave out spin–orbit coupling."], "caution": "The crystal's structure or ground state is in some doubt; see the notes after the results.", "values": {"mean_charges_e": {"Ba": 1.18, "In": -1.3, "Sb": -1.92, "N": -1.86}, "charges_of_unlike_sites_e": {"Ba1": 1.26, "Ba2": 1.06, "Ba3": 1.2, "Ba4": 1.22}, "mean_basin_volumes_Å3": {"Ba": 29.6, "In": 48.2, "Sb": 58.5, "N": 19.2}}, "structure": {"cell": {"a": 5.403, "b": 26.563, "c": 5.582}, "sites": [["Ba", "2a", 0, 0, 0], ["Ba", "4i", 0, 0.2013, 0], ["Ba", "4i", 0, 0.4041, 0], ["Ba", "4j", 0, 0.1098, 0.5], ["In", "4j", 0, 0.2888, 0.5], ["Sb", "2c", 0.5, 0, 0.5], ["N", "4i", 0, 0.1048, 0]], "relaxed_in": "r²SCAN+rVV10", "starting_structure": "a calculated one, made by putting other elements into a structure from the Materials Project or the Crystallography Open Database and relaxing it with the learned potential PET-OMat"}, "ground_state": {"method": "r²SCAN+rVV10", "program": "our DFT code", "energy_above_hull_meV_per_atom": 38, "magnetic_order": "ferromagnetic", "kind_of_order_is_decided_in_this_method": false}, "notes_on_the_results": {"notes": ["The remaining notes are on the crystal's structure and ground state.", "The magnetic order is undecided, since a rougher run with opposed spins, which are slight within the atomic spheres, ended near or below parallel spins and wasn't followed up. DFT often gives a metal weak moments that the real one lacks, so this one's may not be real."]}, "run_times": {"this_property": ["Our DFT code, r²SCAN+rVV10 single point with Bader charges (12 atoms, 270 k-points, spin-polarised): 67 s on 16 vCPUs (AMD EPYC)."]}}